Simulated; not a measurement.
{"formula": "Sc3Zr2", "space_group": "R-3m", "property": "electric field gradients and quadrupole couplings", "method": {"name": "r²SCAN", "program": "dft", "known_error": "These runs use the DFT code's usual PAW data, as the ground state did."}, "notes": ["The gradients are for atoms at rest. Vzz is the tensor's principal value of largest size. A coupling is the size of eQVzz/h, for the isotope's tabulated quadrupole moment Q (Stone, IAEA, INDC(NDS)-0833, 2021). A site's number counts its element's sites in the structure's order.", "The gradients are those of the magnetic state, whose order, uneven filling of the orbitals or slight distortion can give a site a gradient or an asymmetry that the structure's symmetry forbids. Where it makes a site's atoms differ, the largest is given. An NQR line leaves out the hyperfine field of that order, which would split it."], "caution": "Some of these results are doubtful; see the notes after them.", "structure": {"cell": {"a": 3.234, "c": 39.946}, "sites": [["Sc", "3a", 0, 0, 0], ["Sc", "6c", 0, 0, 0.2025], ["Zr", "6c", 0, 0, 0.4002]], "relaxed_in": "r²SCAN", "starting_structure": "a calculated one from the Alexandria database"}, "values": {"sites": {"Sc1": {"Vzz_1e21_V_per_m2": -1.77, "asymmetry": 0.0, "Vzz_axis": "along c", "isotope": "45Sc", "quadrupole_coupling_size_MHz": 9.43, "highest_NQR_line_MHz": 2.02}, "Sc2": {"Vzz_1e21_V_per_m2": -1.69, "asymmetry": 0.0, "Vzz_axis": "along c", "isotope": "45Sc", "quadrupole_coupling_size_MHz": 8.98, "highest_NQR_line_MHz": 1.93}, "Zr": {"Vzz_1e21_V_per_m2": 3.12, "asymmetry": 0.0, "isotope": "91Zr", "quadrupole_coupling_size_MHz": 13.3, "highest_NQR_line_MHz": 3.98}}}, "ground_state": {"method": "r²SCAN", "program": "dft", "energy_above_hull_meV_per_atom": 78, "magnetic_order": "antiferromagnetic"}, "notes_on_the_results": {"notes": ["At Zr, a coarser mesh of k-points may change the gradient by up to a quarter, or by 0.04 × 10²¹ V/m² where it is small.", "The remaining notes are on the crystal's structure and ground state.", "Another structure of this formula, one built by analogy with a form of Sc₃Hf₂, in space group C2/c, lies 59 meV per atom below the crystal.", "DFT often gives a metal weak moments that the real one lacks, so this one's may not be real."]}, "run_times": {"this_property": ["r²SCAN single point with electric field gradients (10 atoms, 2,048 k-points, spin-polarised): 3.2 min on 16 vCPUs (Intel Xeon).", "r²SCAN single point with electric field gradients on a coarser k-mesh as a check (10 atoms, 800 k-points, spin-polarised): 4.4 min on 4 vCPUs (Intel Xeon).", "Together these used 69 vCPU-minutes."]}}